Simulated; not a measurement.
{"material": "amorphous C₆₅B₃₅ at 2.583 g/cm³", "nominal_atomic_percent": {"B": 35.0, "C": 65.0}, "how_its_cells_were_made": "Learned potentials (NEPs) cooled 6 melts of about 100 atoms (starting temperature 3700 to 3900 K) at 8 to 130 K/ps, at the stated density. Of several coolings of each, the amorphous one of lowest energy was annealed by the learned potential PET-MAD. The amorphous ones were 4 from NEP89. VASP, in r²SCAN+rVV10 without spin, then relaxed each glass's atoms at 0 K. Springs hindered gas molecules from forming while it was hot. The density is an input. So fast a quench leaves far more dangling bonds than a real film has, and the composition may really crystallise or unmix.", "cell": "Number 2 of 4. One cell's values scatter about the glass's.", "atoms_in_the_cell": {"B": 36, "C": 66}, "structure": {"method": "A learned potential's quench, last relaxed in r²SCAN+rVV10 by our DFT code.", "cubic_cell_side_angstrom": 9.125, "positions_angstrom": {"B": [[8.42, 7.17, 0.75], [8.24, 0.15, 4.54], [7.08, 0.14, 6.76], [6.4, 5.12, 7.07], [4.5, 7.3, 4.36], [3.39, 8.79, 0.96], [1.99, 1.7, 7.49], [7.71, 6.86, 6.39], [7.89, 6.39, 2.34], [0.32, 1.2, 6.34], [6.16, 2.09, 5.46], [0.76, 5.17, 5.77], [1.84, 4.4, 1.15], [7.49, 2.27, 7.56], [3.92, 6.95, 2.79], [5.81, 0.33, 8.86], [7.33, 8.18, 2.55], [3.88, 0.2, 7.71], [0.92, 3.56, 7.54], [3.65, 3.06, 4.98], [0.37, 7.11, 3.8], [4.21, 4.88, 8.75], [3.54, 8.68, 2.85], [3.94, 5.66, 5.97], [1.16, 7.62, 7.52], [2.39, 5.56, 3.31], [1.14, 1.27, 2.17], [8.8, 5.44, 1.09], [2.19, 0.08, 5.38], [4.47, 2.48, 8.49], [6.88, 3.56, 3.43], [4.65, 2.78, 3.42], [0.67, 4.31, 3.38], [4.59, 7.24, 0.71], [2.84, 2.96, 3.36], [1.88, 2.56, 4.85]], "C": [[3.15, 6.28, 4.56], [8.81, 2.7, 6.83], [5.09, 1.24, 7.8], [8.61, 9.07, 6.05], [7.8, 4.49, 0.34], [0.65, 6.72, 5.26], [5.06, 8.83, 0.89], [4.59, 1.98, 2.02], [4.53, 2.78, 0.9], [2.4, 3.08, 8.01], [6.0, 6.55, 4.24], [4.32, 6.4, 8.48], [2.1, 6.99, 5.32], [7.31, 4.95, 8.25], [8.6, 3.14, 5.47], [7.45, 2.88, 2.18], [4.09, 4.06, 6.18], [4.18, 0.64, 4.72], [1.39, 0.98, 8.72], [7.67, 1.42, 4.0], [3.8, 3.73, 7.69], [8.73, 8.34, 3.32], [5.45, 4.28, 3.34], [9.09, 7.64, 6.39], [7.48, 0.73, 0.29], [7.56, 3.17, 0.83], [1.56, 7.01, 1.46], [1.33, 1.92, 0.73], [5.69, 5.14, 4.49], [2.08, 1.61, 3.38], [1.81, 1.41, 5.98], [4.59, 4.24, 0.98], [5.1, 4.95, 2.04], [5.44, 4.78, 5.89], [6.43, 6.9, 2.79], [3.83, 8.15, 6.68], [7.32, 6.31, 7.83], [2.96, 7.51, 1.7], [7.38, 2.75, 4.71], [1.22, 6.43, 2.78], [6.15, 8.37, 5.8], [2.83, 0.38, 3.98], [7.51, 2.08, 9.05], [1.84, 3.14, 0.3], [0.62, 8.1, 0.97], [4.69, 8.51, 5.39], [4.11, 6.74, 7.17], [6.29, 1.63, 6.87], [2.35, 7.93, 6.34], [0.62, 3.79, 4.83], [1.22, 8.64, 8.77], [7.23, 8.8, 8.34], [4.51, 0.48, 1.94], [7.52, 7.47, 8.7], [1.24, 6.09, 8.13], [2.14, 4.18, 2.72], [0.93, 5.04, 7.27], [1.3, 5.81, 0.48], [9.05, 5.45, 2.69], [7.77, 0.39, 1.7], [0.18, 9.12, 2.06], [2.69, 0.1, 8.83], [6.7, 7.23, 5.32], [4.85, 1.86, 4.7], [5.22, 6.42, 2.0], [7.56, 1.55, 2.62]]}}, "density": {"method": "It's an input.", "g_per_cm3": 2.58}, "pressure": {"method": "The static pressure at that density, in r²SCAN+rVV10 by our DFT code.", "known_error": "It was within 1.5 GPa of VASP's in 19 films. It depends on the quench, and isn't a prediction of a deposited film's stress.", "gpa": 2.7}, "thermal_conductivity": {"method": "Calculated by the harmonic theory of Allen and Feldman, in r²SCAN+rVV10 without spin, by our plane-wave PAW DFT code. That relaxed the cell's atoms again at its volume, to 0.003 eV/Å, and found its force constants by perturbation theory, at 500 eV and the k-point (¼, ¼, ¼). They were interpolated to 4×4×4 wavevectors. The long-ranged forces of the Born charges are left out in this cell, where the filled and empty levels at that k-point, which may be a defect's, lie within 0.5 eV, and the levels there are smeared by 0.05 eV. A mode's diffusivity sums its couplings to the others by the heat flux, and we gave that sum's delta function a Gaussian's standard deviation of 2.4 meV, which is four spacings of the lower half of the modes. The modes have Bose–Einstein statistics, and the structure is frozen at every temperature. Anharmonicity, the long free paths of sound waves, any electrons' heat and a film's interfaces are left out.", "known_error": "It failed its check, and can read far too low. For 17 films of silicon nitride, silicon and carbon at room temperature, it gave a median 0.7 of the measured value, and 0.4 to 1.0 for eight in ten. It told them apart no better than one constant does. Hydrogenated silicon came out at a third of the measured value, and a bulk diamond-like carbon at under a tenth. Three carbon films read 0.8 to 1.5 at room temperature, and 0.4 to 0.9 at 100 K.", "cautions": ["Some of these results are doubtful; see the notes after them."], "at_300_k_w_per_m_k": 2.01, "along_x_y_and_z_at_300_k_w_per_m_k": [1.33, 2.25, 2.45], "by_temperature_w_per_m_k": {"100 K": 0.506, "150 K": 0.936, "200 K": 1.35, "250 K": 1.71, "300 K": 2.01, "400 K": 2.44, "500 K": 2.71, "600 K": 2.88}, "notes_on_the_results": {"cautions": ["In this cell, halving or doubling the Gaussian changes the value at 300 K by 11%.", "In this cell, halving or doubling the Gaussian changes the value at 100 K by 32%."]}}, "notes_on_the_results": {"remarks": ["2 of the 6 melts ended with crystallites or stacked layers, and are left out."]}, "run_times": ["r²SCAN+rVV10 relaxation, perturbation theory and Allen–Feldman sums in our DFT code (102 atoms): 292 s on 16 vCPUs (AMD EPYC)."]}